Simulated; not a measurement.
{"formula": "TiCoSb", "space_group": "F-43m", "property": "the elastic constants, and the bulk, shear and Young's moduli", "method": {"name": "small strains, starting from the crystal as relaxed in vdW-DF2", "program": "VASP 6.6.1", "run_in": "vdW-DF2", "as_run": ["VASP strained the relaxed crystal, in vdW-DF2."], "in_general": "The cell is strained slightly along each independent direction, its atoms are relaxed, and the elastic constants are read from the stresses, in the ground state's own method and magnetic order. The moduli are Hill's means for a dense polycrystal at 0 K. They say how a perfect crystal gives at first, and nothing of when it yields or breaks. Our DFT code, VASP or ABINIT gives the forces and stresses, and our own scripts fit the constants to them. Outside our DFT code they also relax the atoms, and they correct VASP's stress for its cutoff."}, "notes": ["VASP strained the relaxed crystal, in vdW-DF2."], "values": {"bulk_modulus_in_GPa": 114, "shear_modulus_in_GPa": 59, "Young's_modulus_in_GPa": 152}, "structure": {"cell": {"a": 6.034}, "sites": [["Ti", "4a", 0, 0, 0], ["Co", "4c", 0.25, 0.25, 0.25], ["Sb", "4b", 0.5, 0.5, 0.5]], "relaxed_in": "vdW-DF2", "starting_structure": "a calculated one from the Materials Project"}, "notes_on_the_results": {"notes": ["Elastic constants in GPa (atoms relaxed under strains of about 1%): C₁₁ = 205, C₁₂ = 69.0, C₄₄ = 53.9.", "A polycrystal, by Hill's mean: bulk modulus 114 GPa, shear modulus 59.2 GPa, Young's modulus 152 GPa, Poisson's ratio 0.28."]}, "run_times": {"this_calculation": ["The learned potential PET-OMat, finite-difference Hessian to precondition DFT's relaxation, 2 runs (3 atoms): 9 to 10 s each on 4 vCPUs (AMD EPYC).", "VASP, vdW-DF2 relaxation in a fixed cell for the elastic constants, 2 runs (3 atoms, 1,024 k-points, 3 steps): 1.9 to 2.6 min each on 16 vCPUs.", "Together these used 73 vCPU-minutes."]}}